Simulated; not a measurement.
{"formula": "HgGeSe", "space_group": "C2/m", "property": "electric field gradients and quadrupole couplings", "method": {"name": "r²SCAN+rVV10", "program": "dft", "known_error": "These runs use's own PAW data, which differ from the ground state's."}, "notes": ["The gradients are for atoms at rest. Vzz is the tensor's principal value of largest size. A coupling is the size of eQVzz/h, for the isotope's tabulated quadrupole moment Q (Stone, IAEA, INDC(NDS)-0833, 2021).", "Spin–orbit coupling is left out, which can move the gradients at and beside Hg. In our tests it moved some heavy elements' by next to nothing, and Bi's in Bi₂Se₃ by over half.", "We haven't compared a gradient at Hg with measurement, so the known error doesn't cover it."], "caution": "Some of these results are doubtful; see the notes after them.", "values": {"sites": {"Hg": {"Vzz_1e21_V_per_m2": 12.4, "asymmetry": 0.96, "Vzz_axis": "along b", "isotope": "201Hg", "quadrupole_coupling_size_MHz": 116, "highest_NQR_line_MHz": 66.3}, "Ge": {"Vzz_1e21_V_per_m2": -6.54, "asymmetry": 0.63, "isotope": "73Ge", "quadrupole_coupling_size_MHz": 31.0, "highest_NQR_line_MHz": 5.0}, "Se": {"Vzz_1e21_V_per_m2": -3.47, "asymmetry": 0.01}}}, "structure": {"cell": {"a": 17.924, "b": 3.582, "c": 5.022, "beta": 87.39}, "sites": [["Hg", "4i", 0.0407, 0, 0.2373], ["Ge", "4i", 0.3288, 0, 0.6037], ["Se", "4i", 0.1851, 0, 0.7471]], "relaxed_in": "r²SCAN+rVV10", "starting_structure": "a calculated one from the Alexandria database"}, "ground_state": {"method": "r²SCAN+rVV10", "program": "dft", "energy_above_hull_meV_per_atom": 131, "magnetic_order": "none"}, "notes_on_the_results": {"notes": ["At Ge and Se, a coarser mesh of k-points may change the gradient by up to a quarter, or by 0.04 × 10²¹ V/m² where it is small.", "Where the asymmetry is near 1, Vzz's sign and axis say little.", "The remaining notes are on the crystal's structure and ground state.", "The crystal's relaxation moved far from the starting structure.", "The crystal's strongest bonds, judged by their lengths, formed chains before its relaxation, and now form a three-dimensional network.", "Another structure of this formula, one from Alexandria in space group P2_1/m, lies 59 meV per atom below the crystal."]}, "run_times": {"this_property": ["r²SCAN+rVV10 single point with electric field gradients (6 atoms, 2,688 k-points): 31 s on 16 vCPUs (Intel Xeon).", "r²SCAN+rVV10 single point with electric field gradients on a coarser k-mesh as a check (6 atoms, 1,188 k-points): 2.1 min on 4 vCPUs (Intel Xeon).", "Together these used 17 vCPU-minutes."]}}